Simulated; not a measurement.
{"material": "amorphous Si₂Y₂O₇ on GaN", "family": "amorphous insulators on GaN and silicon carbide", "design": {"channel": "GaN", "host": "Si", "guest": "Y", "share": 0.5, "nitrogen": 0}, "what": "one periodic stack of amorphous Si₂Y₂O₇ and GaN(0001), with two interfaces", "formula": "Ga120Y20H18N120O79Si20", "method": "Quenched from the melt with the learned potential PET-MAD, and partly relaxed in r²SCAN with the channel's inner planes held. The barriers use this stack's line-up, HSE06 edges for the channel, and dielectric-dependent PBE0 edges for the vibrating glass. The channel is two mirrored halves, whose backs are capped with hydrogen and face each other across a gap.", "check_against_measurements": {"summary": "Barriers for holes were compared with 18 photoemission values from three groups, mostly of simple oxides on GaN. A change of insulator within one group's values was 0.63 eV off, against 1.03 eV for predicting no change, but among the metal oxides alone it was hardly better than predicting no change. Barriers for electrons failed the same check (1.6 eV off, no better than no change), and oxynitrides, the interface's own dipole and the other properties are unchecked.", "properties": {"barrier for holes": {"bar": "missed, with an error in a change of 0.63 eV, where 0.5 was allowed and predicting no change gives 1.03", "least_change_taken_as_resolved": "0.65 eV"}}, "failed": {"barrier for electrons": "an error in a change of 1.63 eV, against a bar of 0.50 and 1.60 for predicting no change"}}, "known_limit": "Against 12 measured cases on GaN and SiC, ten of this method's conduction edges were within about 0.8 eV, as often high as low. MgO's was about 3 eV too low, and that of an oxide of Al and Ti 1.5 eV too high. So a change in the barrier for electrons between insulators was no better than predicting none.", "caveats": ["By our own rule, a cell is partly crystallised if its cations' strongest Bragg peak is over half a perfect crystal's. Glassy ones have 0.15 to 0.4 of it, and some lie between.", "The hybrid's gaps of these glasses can miss those of real films by about 2 eV either way. Silica's is 9.9 eV against a measured 8.9 (Afanas'ev and Stesmans, 2000), and MgO's barriers on GaN are 2.3 eV for holes and 0.1 for electrons, against a measured 1.2 and 2.8 (Supardan and colleagues, 2019)."], "against_photoemission": "This very pair wasn't compared. In the check's SiO₂ on GaN, the barrier for holes is within 0.1 eV of the median of 2 series of measurements (whose values span 1.2 eV). This design may miss by another amount.", "quench_ps": 13.8, "partly_crystallised": false, "strongest_bragg_peak_of_the_cations": 0.219, "barriers_ev": {"electrons": 3.042, "holes": 1.1}, "r2scan_gap_at_one_k_point_ev": 2.367, "largest_force_left_ev_angstrom": 0.096, "structure_from_learned_potential": {"lattice_angstrom": [[9.567, 5.524, 0.0], [-9.567, 5.524, 0.0], [0.0, 0.0, 47.002]], "sites_fractional": [["Ga", 0.9961, 0.4994, 0.5973], ["Ga", 0.168, 0.8329, 0.5955], ["Ga", 0.0018, 0.0061, 0.5947], ["Ga", 0.1623, 0.3366, 0.5996], ["Ga", 0.3404, 0.6741, 0.5968], ["Ga", 0.3316, 0.1651, 0.5956], ["Ga", 0.5006, 0.5009, 0.5896], ["Ga", 0.6694, 0.8388, 0.5949], ["Ga", 0.5006, 0.0011, 0.5983], ["Ga", 0.6703, 0.3367, 0.6015], ["Ga", 0.8373, 0.6743, 0.5959], ["Ga", 0.8347, 0.1687, 0.6009], ["N", 0.1687, 0.6639, 0.583], ["N", 0.3359, 0.9998, 0.5828], ["N", 0.1688, 0.1742, 0.5835], ["N", 0.3331, 0.5022, 0.5841], ["N", 0.5027, 0.8378, 0.5827], ["N", 0.5032, 0.3341, 0.5843], ["N", 0.6674, 0.6682, 0.5821], ["N", 0.8346, 0.0065, 0.5823], ["N", 0.6669, 0.1698, 0.5857], ["N", 0.83, 0.5033, 0.584], ["N", 0.0034, 0.8382, 0.5823], ["N", 0.9963, 0.3329, 0.5837], ["Ga", 0.1663, 0.6654, 0.5418], ["Ga", 0.3342, 0.9993, 0.5416], ["Ga", 0.1669, 0.1683, 0.5418], ["Ga", 0.3307, 0.4998, 0.5414], ["Ga", 0.5001, 0.8344, 0.5414], ["Ga", 0.5015, 0.3316, 0.5415], ["Ga", 0.6685, 0.6683, 0.5404], ["Ga", 0.8337, 0.0024, 0.5415], ["Ga", 0.6676, 0.1672, 0.5434], ["Ga", 0.8325, 0.4996, 0.5423], ["Ga", 0.0008, 0.8341, 0.5411], ["Ga", 0.9986, 0.3324, 0.5426], ["N", 0.0, 0.5, 0.5281], ["N", 0.1667, 0.8333, 0.5281], ["N", 0.0, 0.0, 0.5281], ["N", 0.1667, 0.3333, 0.5281], ["N", 0.3333, 0.6667, 0.5281], ["N", 0.3333, 0.1667, 0.5281], ["N", 0.5, 0.5, 0.5281], ["N", 0.6667, 0.8333, 0.5281], ["N", 0.5, 0.0, 0.5281], ["N", 0.6667, 0.3333, 0.5281], ["N", 0.8333, 0.6667, 0.5281], ["N", 0.8333, 0.1667, 0.5281], ["Ga", 0.0, 0.5, 0.4864], ["Ga", 0.1667, 0.8333, 0.4864], ["Ga", 0.0, 0.0, 0.4864], ["Ga", 0.1667, 0.3333, 0.4864], ["Ga", 0.3333, 0.6667, 0.4864], ["Ga", 0.3333, 0.1667, 0.4864], ["Ga", 0.5, 0.5, 0.4864], ["Ga", 0.6667, 0.8333, 0.4864], ["Ga", 0.5, 0.0, 0.4864], ["Ga", 0.6667, 0.3333, 0.4864], ["Ga", 0.8333, 0.6667, 0.4864], ["Ga", 0.8333, 0.1667, 0.4864], ["N", 0.1667, 0.6667, 0.4728], ["N", 0.3333, 1.0, 0.4728], ["N", 0.1667, 0.1667, 0.4728], ["N", 0.3333, 0.5, 0.4728], ["N", 0.5, 0.8333, 0.4728], ["N", 0.5, 0.3333, 0.4728], ["N", 0.6667, 0.6667, 0.4728], ["N", 0.8333, 1.0, 0.4728], ["N", 0.6667, 0.1667, 0.4728], ["N", 0.8333, 0.5, 0.4728], ["N", 0.0, 0.8333, 0.4728], ["N", 1.0, 0.3333, 0.4728], ["Ga", 0.1667, 0.6667, 0.4312], ["Ga", 0.3333, 1.0, 0.4312], ["Ga", 0.1667, 0.1667, 0.4312], ["Ga", 0.3333, 0.5, 0.4312], ["Ga", 0.5, 0.8333, 0.4312], ["Ga", 0.5, 0.3333, 0.4312], ["Ga", 0.6667, 0.6667, 0.4312], ["Ga", 0.8333, 1.0, 0.4312], ["Ga", 0.6667, 0.1667, 0.4312], ["Ga", 0.8333, 0.5, 0.4312], ["Ga", 0.0, 0.8333, 0.4312], ["Ga", 1.0, 0.3333, 0.4312], ["N", 0.0, 0.5, 0.4176], ["N", 0.1667, 0.8333, 0.4176], ["N", 0.0, 0.0, 0.4176], ["N", 0.1667, 0.3333, 0.4176], ["N", 0.3333, 0.6667, 0.4176], ["N", 0.3333, 0.1667, 0.4176], ["N", 0.5, 0.5, 0.4176], ["N", 0.6667, 0.8333, 0.4176], ["N", 0.5, 0.0, 0.4176], ["N", 0.6667, 0.3333, 0.4176], ["N", 0.8333, 0.6667, 0.4176], ["N", 0.8333, 0.1667, 0.4176], ["Ga", 0.0, 0.5, 0.3759], ["Ga", 0.1667, 0.8333, 0.3759], ["Ga", 0.0, 0.0, 0.3759], ["Ga", 0.1667, 0.3333, 0.3759], ["Ga", 0.3333, 0.6667, 0.3759], ["Ga", 0.3333, 0.1667, 0.3759], ["Ga", 0.5, 0.5, 0.3759], ["Ga", 0.6667, 0.8333, 0.3759], ["Ga", 0.5, 0.0, 0.3759], ["Ga", 0.6667, 0.3333, 0.3759], ["Ga", 0.8333, 0.6667, 0.3759], ["Ga", 0.8333, 0.1667, 0.3759], ["N", 0.1667, 0.6667, 0.3623], ["N", 0.3333, 1.0, 0.3623], ["N", 0.1667, 0.1667, 0.3623], ["N", 0.3333, 0.5, 0.3623], ["N", 0.5, 0.8333, 0.3623], ["N", 0.5, 0.3333, 0.3623], ["N", 0.6667, 0.6667, 0.3623], ["N", 0.8333, 1.0, 0.3623], ["N", 0.6667, 0.1667, 0.3623], ["N", 0.8333, 0.5, 0.3623], ["N", 0.0, 0.8333, 0.3623], ["N", 1.0, 0.3333, 0.3623], ["H", 0.3333, 1.0, 0.3406], ["H", 0.1667, 0.1667, 0.3406], ["H", 0.3333, 0.5, 0.3406], ["H", 0.5, 0.8333, 0.3406], ["H", 0.6667, 0.6667, 0.3406], ["H", 0.6667, 0.1667, 0.3406], ["H", 0.8333, 0.5, 0.3406], ["H", 0.0, 0.8333, 0.3406], ["H", 1.0, 0.3333, 0.3406], ["Ga", 0.9932, 0.4952, 0.9988], ["Ga", 0.1657, 0.835, 0.0002], ["Ga", 0.9985, 0.0028, 0.9999], ["Ga", 0.1647, 0.3377, 0.0021], ["Ga", 0.3282, 0.6724, 0.998], ["Ga", 0.3307, 0.1721, 0.0019], ["Ga", 0.4972, 0.5021, 0.0006], ["Ga", 0.6644, 0.8296, 0.0021], ["Ga", 0.5023, 0.9997, 0.0028], ["Ga", 0.6636, 0.3344, 0.0011], ["Ga", 0.8272, 0.6612, 0.9996], ["Ga", 0.832, 0.1632, 0.9975], ["N", 0.1611, 0.6658, 0.0132], ["N", 0.3349, 0.0048, 0.0134], ["N", 0.1641, 0.1686, 0.0146], ["N", 0.3314, 0.5071, 0.0128], ["N", 0.4947, 0.8301, 0.0143], ["N", 0.4962, 0.3343, 0.015], ["N", 0.6649, 0.6657, 0.0148], ["N", 0.8324, 0.9996, 0.0138], ["N", 0.6691, 0.169, 0.0133], ["N", 0.8314, 0.4979, 0.0143], ["N", 0.9965, 0.8334, 0.0118], ["N", 0.9941, 0.3279, 0.0136], ["Ga", 0.166, 0.6659, 0.0547], ["Ga", 0.3335, 0.0007, 0.0555], ["Ga", 0.1662, 0.1667, 0.0559], ["Ga", 0.3338, 0.5019, 0.055], ["Ga", 0.4987, 0.8318, 0.0557], ["Ga", 0.4998, 0.3337, 0.0558], ["Ga", 0.6669, 0.6664, 0.0556], ["Ga", 0.8337, 0.0008, 0.0551], ["Ga", 0.6685, 0.1679, 0.0552], ["Ga", 0.8337, 0.4999, 0.0553], ["Ga", 0.9991, 0.833, 0.0545], ["Ga", 0.9982, 0.3322, 0.055], ["N", 0.0, 0.5, 0.0689], ["N", 0.1667, 0.8333, 0.0689], ["N", 0.0, 0.0, 0.0689], ["N", 0.1667, 0.3333, 0.0689], ["N", 0.3333, 0.6667, 0.0689], ["N", 0.3333, 0.1667, 0.0689], ["N", 0.5, 0.5, 0.0689], ["N", 0.6667, 0.8333, 0.0689], ["N", 0.5, 0.0, 0.0689], ["N", 0.6667, 0.3333, 0.0689], ["N", 0.8333, 0.6667, 0.0689], ["N", 0.8333, 0.1667, 0.0689], ["Ga", 0.0, 0.5, 0.1105], ["Ga", 0.1667, 0.8333, 0.1105], ["Ga", 0.0, 0.0, 0.1105], ["Ga", 0.1667, 0.3333, 0.1105], ["Ga", 0.3333, 0.6667, 0.1105], ["Ga", 0.3333, 0.1667, 0.1105], ["Ga", 0.5, 0.5, 0.1105], ["Ga", 0.6667, 0.8333, 0.1105], ["Ga", 0.5, 0.0, 0.1105], ["Ga", 0.6667, 0.3333, 0.1105], ["Ga", 0.8333, 0.6667, 0.1105], ["Ga", 0.8333, 0.1667, 0.1105], ["N", 0.1667, 0.6667, 0.1241], ["N", 0.3333, 1.0, 0.1241], ["N", 0.1667, 0.1667, 0.1241], ["N", 0.3333, 0.5, 0.1241], ["N", 0.5, 0.8333, 0.1241], ["N", 0.5, 0.3333, 0.1241], ["N", 0.6667, 0.6667, 0.1241], ["N", 0.8333, 1.0, 0.1241], ["N", 0.6667, 0.1667, 0.1241], ["N", 0.8333, 0.5, 0.1241], ["N", 0.0, 0.8333, 0.1241], ["N", 1.0, 0.3333, 0.1241], ["Ga", 0.1667, 0.6667, 0.1658], ["Ga", 0.3333, 1.0, 0.1658], ["Ga", 0.1667, 0.1667, 0.1658], ["Ga", 0.3333, 0.5, 0.1658], ["Ga", 0.5, 0.8333, 0.1658], ["Ga", 0.5, 0.3333, 0.1658], ["Ga", 0.6667, 0.6667, 0.1658], ["Ga", 0.8333, 1.0, 0.1658], ["Ga", 0.6667, 0.1667, 0.1658], ["Ga", 0.8333, 0.5, 0.1658], ["Ga", 0.0, 0.8333, 0.1658], ["Ga", 1.0, 0.3333, 0.1658], ["N", 0.0, 0.5, 0.1794], ["N", 0.1667, 0.8333, 0.1794], ["N", 0.0, 0.0, 0.1794], ["N", 0.1667, 0.3333, 0.1794], ["N", 0.3333, 0.6667, 0.1794], ["N", 0.3333, 0.1667, 0.1794], ["N", 0.5, 0.5, 0.1794], ["N", 0.6667, 0.8333, 0.1794], ["N", 0.5, 0.0, 0.1794], ["N", 0.6667, 0.3333, 0.1794], ["N", 0.8333, 0.6667, 0.1794], ["N", 0.8333, 0.1667, 0.1794], ["Ga", 0.0, 0.5, 0.221], ["Ga", 0.1667, 0.8333, 0.221], ["Ga", 0.0, 0.0, 0.221], ["Ga", 0.1667, 0.3333, 0.221], ["Ga", 0.3333, 0.6667, 0.221], ["Ga", 0.3333, 0.1667, 0.221], ["Ga", 0.5, 0.5, 0.221], ["Ga", 0.6667, 0.8333, 0.221], ["Ga", 0.5, 0.0, 0.221], ["Ga", 0.6667, 0.3333, 0.221], ["Ga", 0.8333, 0.6667, 0.221], ["Ga", 0.8333, 0.1667, 0.221], ["N", 0.1667, 0.6667, 0.2346], ["N", 0.3333, 1.0, 0.2346], ["N", 0.1667, 0.1667, 0.2346], ["N", 0.3333, 0.5, 0.2346], ["N", 0.5, 0.8333, 0.2346], ["N", 0.5, 0.3333, 0.2346], ["N", 0.6667, 0.6667, 0.2346], ["N", 0.8333, 1.0, 0.2346], ["N", 0.6667, 0.1667, 0.2346], ["N", 0.8333, 0.5, 0.2346], ["N", 0.0, 0.8333, 0.2346], ["N", 1.0, 0.3333, 0.2346], ["H", 0.3333, 1.0, 0.2563], ["H", 0.1667, 0.1667, 0.2563], ["H", 0.3333, 0.5, 0.2563], ["H", 0.5, 0.8333, 0.2563], ["H", 0.6667, 0.6667, 0.2563], ["H", 0.6667, 0.1667, 0.2563], ["H", 0.8333, 0.5, 0.2563], ["H", 0.0, 0.8333, 0.2563], ["H", 1.0, 0.3333, 0.2563], ["O", 0.7126, 0.5796, 0.7013], ["Si", 0.9512, 0.0466, 0.7446], ["Y", 0.9389, 0.715, 0.8218], ["O", 0.5116, 0.9793, 0.6383], ["O", 0.3342, 0.9945, 0.7329], ["O", 0.8391, 0.1807, 0.7004], ["O", 0.9525, 0.2508, 0.8224], ["O", 0.0273, 0.8341, 0.8648], ["O", 0.9908, 0.9466, 0.8146], ["O", 0.1709, 0.8033, 0.6328], ["O", 0.8456, 0.8849, 0.6791], ["Y", 0.0719, 0.3646, 0.7822], ["O", 0.5813, 0.2006, 0.9054], ["Y", 0.68, 0.4144, 0.7307], ["O", 0.1074, 0.827, 0.7886], ["O", 0.9906, 0.4614, 0.9616], ["O", 0.8428, 0.4732, 0.8148], ["O", 0.7404, 0.3081, 0.768], ["O", 0.4318, 0.0905, 0.8583], ["Y", 0.3778, 0.2647, 0.8293], ["Si", 0.2916, 0.1199, 0.6653], ["O", 0.0531, 0.1483, 0.7195], ["O", 0.3047, 0.1796, 0.9605], ["O", 0.8412, 0.4077, 0.6984], ["Si", 0.8861, 0.78, 0.8835], ["Y", 0.8885, 0.9957, 0.9181], ["O", 0.5616, 0.853, 0.6816], ["Y", 0.568, 0.7968, 0.8759], ["O", 0.1852, 0.529, 0.8164], ["Y", 0.7203, 0.1103, 0.7494], ["O", 0.5091, 0.4942, 0.9623], ["O", 0.144, 0.6789, 0.9158], ["O", 0.2294, 0.2624, 0.8608], ["Y", 0.8375, 0.5498, 0.6652], ["O", 0.926, 0.8264, 0.9159], ["O", 0.2381, 0.2218, 0.6768], ["Si", 0.172, 0.8192, 0.6667], ["Y", 0.4557, 0.1234, 0.9394], ["O", 0.6546, 0.8392, 0.9636], ["O", 0.474, 0.4704, 0.8134], ["O", 0.9793, 0.5038, 0.6356], ["O", 0.3273, 0.6807, 0.7566], ["O", 0.444, 0.2781, 0.7275], ["O", 0.7882, 0.9369, 0.7355], ["Si", 0.4403, 0.1333, 0.7173], ["O", 0.1778, 0.3343, 0.9621], ["O", 0.9618, 0.1219, 0.8784], ["O", 0.7363, 0.694, 0.811], ["O", 0.3299, 0.8245, 0.8157], ["Y", 0.16, 0.5452, 0.6584], ["O", 0.8018, 0.1125, 0.9583], ["Si", 0.451, 0.8352, 0.6578], ["O", 0.658, 0.9448, 0.9157], ["Y", 0.1352, 0.4841, 0.9324], ["Y", 0.2204, 0.8323, 0.878], ["O", 0.9769, 0.9963, 0.6337], ["O", 0.095, 0.3856, 0.8889], ["O", 0.8315, 0.1624, 0.6402], ["Y", 0.5378, 0.0356, 0.8217], ["O", 0.1469, 0.1977, 0.9159], ["O", 0.2041, 0.8648, 0.9622], ["Si", 0.6019, 0.5783, 0.7944], ["Y", 0.6633, 0.757, 0.7068], ["Y", 0.3151, 0.8585, 0.7679], ["O", 0.5376, 0.5906, 0.8813], ["O", 0.5427, 0.9986, 0.7765], ["O", 0.5696, 0.2566, 0.8112], ["O", 0.3026, 0.6875, 0.9573], ["O", 0.0513, 0.6791, 0.6809], ["O", 0.977, 0.3788, 0.7425], ["O", 0.0282, 0.0528, 0.9608], ["O", 0.0371, 0.979, 0.7588], ["O", 0.3761, 0.6931, 0.6368], ["O", 0.6225, 0.3308, 0.9624], ["O", 0.6652, 0.4843, 0.7769], ["Si", 0.1191, 0.2528, 0.8832], ["O", 0.797, 0.8566, 0.8742], ["Si", 0.3916, 0.5812, 0.7523], ["O", 0.1731, 0.9615, 0.6745], ["O", 0.2533, 0.1078, 0.7968], ["Si", 0.6241, 0.5124, 0.8843], ["Si", 0.7051, 0.3755, 0.7949], ["O", 0.3532, 0.9138, 0.9177], ["Y", 0.8738, 0.03, 0.8358], ["O", 0.6494, 0.9438, 0.8406], ["Si", 0.8366, 0.855, 0.6458], ["Si", 0.104, 0.975, 0.7894], ["Y", 0.673, 0.1704, 0.6676], ["Si", 0.6427, 0.4847, 0.9508], ["O", 0.3351, 0.1447, 0.633], ["O", 0.2726, 0.4186, 0.761], ["O", 0.0956, 0.6553, 0.8465], ["Y", 0.9431, 0.3973, 0.8484], ["O", 0.1478, 0.3568, 0.6375], ["O", 0.8441, 0.7141, 0.6354], ["O", 0.6346, 0.4724, 0.9169], ["O", 0.5296, 0.9983, 0.9628], ["O", 0.6812, 0.3435, 0.6409], ["Y", 0.0018, 0.162, 0.6695], ["Si", 0.5781, 0.222, 0.8721], ["Si", 0.1706, 0.1924, 0.95], ["O", 0.4313, 0.1379, 0.682], ["O", 0.7876, 0.611, 0.9626], ["Si", 0.2519, 0.7872, 0.9396], ["O", 0.5443, 0.6372, 0.7684], ["O", 0.6912, 0.8309, 0.6328], ["Y", 0.2734, 0.3272, 0.7181], ["O", 0.9256, 0.1382, 0.7692], ["O", 0.5597, 0.3631, 0.8667], ["O", 0.7178, 0.2402, 0.8571], ["O", 0.3119, 0.8099, 0.676], ["O", 0.6058, 0.1764, 0.7182], ["Si", 0.653, 0.9719, 0.9495], ["O", 0.0871, 0.3906, 0.6922], ["Si", 0.942, 0.3463, 0.7097], ["O", 0.3414, 0.7236, 0.8627], ["O", 0.4285, 0.5657, 0.719], ["O", 0.7905, 0.6131, 0.8742], ["Si", 0.2455, 0.6752, 0.8328]]}, "structure_after_r2scan": {"lattice_angstrom": [[9.567, 5.524, 0.0], [-9.567, 5.524, 0.0], [0.0, 0.0, 47.002]], "sites_fractional": [["Ga", 0.9984, 0.4979, 0.5973], ["Ga", 0.1697, 0.8309, 0.5958], ["Ga", 0.0024, 0.0024, 0.5954], ["Ga", 0.1642, 0.3346, 0.5992], ["Ga", 0.342, 0.6722, 0.5966], ["Ga", 0.3335, 0.1626, 0.5957], ["Ga", 0.5018, 0.4999, 0.59], ["Ga", 0.6715, 0.8368, 0.595], ["Ga", 0.5026, 0.9981, 0.5989], ["Ga", 0.6718, 0.3346, 0.6013], ["Ga", 0.838, 0.6704, 0.5951], ["Ga", 0.8371, 0.1673, 0.6007], ["N", 0.1706, 0.6627, 0.583], ["N", 0.338, 0.9973, 0.5829], ["N", 0.1697, 0.1705, 0.5838], ["N", 0.3344, 0.5007, 0.5837], ["N", 0.5049, 0.8362, 0.5828], ["N", 0.5041, 0.3327, 0.5843], ["N", 0.6687, 0.6665, 0.5819], ["N", 0.8369, 0.0046, 0.5825], ["N", 0.6681, 0.1672, 0.5858], ["N", 0.832, 0.5006, 0.5837], ["N", 0.005, 0.8361, 0.5824], ["N", 0.9984, 0.3317, 0.5835], ["Ga", 0.1665, 0.6654, 0.5419], ["Ga", 0.3345, 0.9988, 0.5418], ["Ga", 0.1667, 0.1678, 0.5421], ["Ga", 0.3309, 0.4997, 0.5414], ["Ga", 0.5003, 0.8345, 0.5416], ["Ga", 0.5016, 0.3315, 0.5417], ["Ga", 0.6683, 0.6681, 0.5405], ["Ga", 0.8342, 0.0024, 0.5417], ["Ga", 0.6675, 0.1666, 0.5435], ["Ga", 0.8329, 0.4991, 0.5423], ["Ga", 0.0013, 0.8342, 0.5413], ["Ga", 0.9988, 0.3323, 0.5425], ["N", 0.0, 0.5, 0.5281], ["N", 0.1667, 0.8333, 0.5281], ["N", 0.0, 0.0, 0.5281], ["N", 0.1667, 0.3333, 0.5281], ["N", 0.3333, 0.6667, 0.5281], ["N", 0.3333, 0.1667, 0.5281], ["N", 0.5, 0.5, 0.5281], ["N", 0.6667, 0.8333, 0.5281], ["N", 0.5, 0.0, 0.5281], ["N", 0.6667, 0.3333, 0.5281], ["N", 0.8333, 0.6667, 0.5281], ["N", 0.8333, 0.1667, 0.5281], ["Ga", 0.0, 0.5, 0.4864], ["Ga", 0.1667, 0.8333, 0.4864], ["Ga", 0.0, 0.0, 0.4864], ["Ga", 0.1667, 0.3333, 0.4864], ["Ga", 0.3333, 0.6667, 0.4864], ["Ga", 0.3333, 0.1667, 0.4864], ["Ga", 0.5, 0.5, 0.4864], ["Ga", 0.6667, 0.8333, 0.4864], ["Ga", 0.5, 0.0, 0.4864], ["Ga", 0.6667, 0.3333, 0.4864], ["Ga", 0.8333, 0.6667, 0.4864], ["Ga", 0.8333, 0.1667, 0.4864], ["N", 0.1667, 0.6667, 0.4728], ["N", 0.3333, 1.0, 0.4728], ["N", 0.1667, 0.1667, 0.4728], ["N", 0.3333, 0.5, 0.4728], ["N", 0.5, 0.8333, 0.4728], ["N", 0.5, 0.3333, 0.4728], ["N", 0.6667, 0.6667, 0.4728], ["N", 0.8333, 1.0, 0.4728], ["N", 0.6667, 0.1667, 0.4728], ["N", 0.8333, 0.5, 0.4728], ["N", 0.0, 0.8333, 0.4728], ["N", 1.0, 0.3333, 0.4728], ["Ga", 0.1667, 0.6667, 0.4312], ["Ga", 0.3333, 1.0, 0.4312], ["Ga", 0.1667, 0.1667, 0.4312], ["Ga", 0.3333, 0.5, 0.4312], ["Ga", 0.5, 0.8333, 0.4312], ["Ga", 0.5, 0.3333, 0.4312], ["Ga", 0.6667, 0.6667, 0.4312], ["Ga", 0.8333, 1.0, 0.4312], ["Ga", 0.6667, 0.1667, 0.4312], ["Ga", 0.8333, 0.5, 0.4312], ["Ga", 0.0, 0.8333, 0.4312], ["Ga", 1.0, 0.3333, 0.4312], ["N", 0.0, 0.5, 0.4176], ["N", 0.1667, 0.8333, 0.4176], ["N", 0.0, 0.0, 0.4176], ["N", 0.1667, 0.3333, 0.4176], ["N", 0.3333, 0.6667, 0.4176], ["N", 0.3333, 0.1667, 0.4176], ["N", 0.5, 0.5, 0.4176], ["N", 0.6667, 0.8333, 0.4176], ["N", 0.5, 0.0, 0.4176], ["N", 0.6667, 0.3333, 0.4176], ["N", 0.8333, 0.6667, 0.4176], ["N", 0.8333, 0.1667, 0.4176], ["Ga", 0.0, 0.5, 0.3759], ["Ga", 0.1667, 0.8333, 0.3759], ["Ga", 0.0, 0.0, 0.3759], ["Ga", 0.1667, 0.3333, 0.3759], ["Ga", 0.3333, 0.6667, 0.3759], ["Ga", 0.3333, 0.1667, 0.3759], ["Ga", 0.5, 0.5, 0.3759], ["Ga", 0.6667, 0.8333, 0.3759], ["Ga", 0.5, 0.0, 0.3759], ["Ga", 0.6667, 0.3333, 0.3759], ["Ga", 0.8333, 0.6667, 0.3759], ["Ga", 0.8333, 0.1667, 0.3759], ["N", 0.1667, 0.6667, 0.3623], ["N", 0.3333, 1.0, 0.3623], ["N", 0.1667, 0.1667, 0.3623], ["N", 0.3333, 0.5, 0.3623], ["N", 0.5, 0.8333, 0.3623], ["N", 0.5, 0.3333, 0.3623], ["N", 0.6667, 0.6667, 0.3623], ["N", 0.8333, 1.0, 0.3623], ["N", 0.6667, 0.1667, 0.3623], ["N", 0.8333, 0.5, 0.3623], ["N", 0.0, 0.8333, 0.3623], ["N", 1.0, 0.3333, 0.3623], ["H", 0.3333, 1.0, 0.3406], ["H", 0.1667, 0.1667, 0.3406], ["H", 0.3333, 0.5, 0.3406], ["H", 0.5, 0.8333, 0.3406], ["H", 0.6667, 0.6667, 0.3406], ["H", 0.6667, 0.1667, 0.3406], ["H", 0.8333, 0.5, 0.3406], ["H", 0.0, 0.8333, 0.3406], ["H", 1.0, 0.3333, 0.3406], ["Ga", 0.9947, 0.4942, 0.9984], ["Ga", 0.1629, 0.8311, 0.0004], ["Ga", 0.999, 0.0018, 1.0], ["Ga", 0.1652, 0.3361, 0.0016], ["Ga", 0.3284, 0.6725, 0.9978], ["Ga", 0.3316, 0.1696, 0.0017], ["Ga", 0.4977, 0.5011, 0.0002], ["Ga", 0.6641, 0.8285, 0.0019], ["Ga", 0.5028, 0.9987, 0.0019], ["Ga", 0.6649, 0.3342, 0.0014], ["Ga", 0.8283, 0.6611, 0.9993], ["Ga", 0.8319, 0.1614, 0.997], ["N", 0.1617, 0.6639, 0.0135], ["N", 0.3346, 0.0018, 0.0129], ["N", 0.1655, 0.1677, 0.0145], ["N", 0.3319, 0.5064, 0.0124], ["N", 0.4952, 0.8302, 0.0142], ["N", 0.4966, 0.3332, 0.0149], ["N", 0.6651, 0.6647, 0.0146], ["N", 0.8326, 0.9986, 0.0136], ["N", 0.6694, 0.1678, 0.013], ["N", 0.833, 0.498, 0.0141], ["N", 0.9958, 0.8327, 0.0123], ["N", 0.9945, 0.3261, 0.0132], ["Ga", 0.1659, 0.6655, 0.0548], ["Ga", 0.3336, 0.0003, 0.0552], ["Ga", 0.1663, 0.1668, 0.0557], ["Ga", 0.3337, 0.5019, 0.0547], ["Ga", 0.4986, 0.8319, 0.0555], ["Ga", 0.4998, 0.3337, 0.0557], ["Ga", 0.6669, 0.6663, 0.0555], ["Ga", 0.8337, 0.0007, 0.055], ["Ga", 0.6684, 0.1675, 0.0549], ["Ga", 0.8341, 0.5002, 0.0551], ["Ga", 0.9986, 0.8329, 0.0546], ["Ga", 0.9982, 0.332, 0.0547], ["N", 0.0, 0.5, 0.0689], ["N", 0.1667, 0.8333, 0.0689], ["N", 0.0, 0.0, 0.0689], ["N", 0.1667, 0.3333, 0.0689], ["N", 0.3333, 0.6667, 0.0689], ["N", 0.3333, 0.1667, 0.0689], ["N", 0.5, 0.5, 0.0689], ["N", 0.6667, 0.8333, 0.0689], ["N", 0.5, 0.0, 0.0689], ["N", 0.6667, 0.3333, 0.0689], ["N", 0.8333, 0.6667, 0.0689], ["N", 0.8333, 0.1667, 0.0689], ["Ga", 0.0, 0.5, 0.1105], ["Ga", 0.1667, 0.8333, 0.1105], ["Ga", 0.0, 0.0, 0.1105], ["Ga", 0.1667, 0.3333, 0.1105], ["Ga", 0.3333, 0.6667, 0.1105], ["Ga", 0.3333, 0.1667, 0.1105], ["Ga", 0.5, 0.5, 0.1105], ["Ga", 0.6667, 0.8333, 0.1105], ["Ga", 0.5, 0.0, 0.1105], ["Ga", 0.6667, 0.3333, 0.1105], ["Ga", 0.8333, 0.6667, 0.1105], ["Ga", 0.8333, 0.1667, 0.1105], ["N", 0.1667, 0.6667, 0.1241], ["N", 0.3333, 1.0, 0.1241], ["N", 0.1667, 0.1667, 0.1241], ["N", 0.3333, 0.5, 0.1241], ["N", 0.5, 0.8333, 0.1241], ["N", 0.5, 0.3333, 0.1241], ["N", 0.6667, 0.6667, 0.1241], ["N", 0.8333, 1.0, 0.1241], ["N", 0.6667, 0.1667, 0.1241], ["N", 0.8333, 0.5, 0.1241], ["N", 0.0, 0.8333, 0.1241], ["N", 1.0, 0.3333, 0.1241], ["Ga", 0.1667, 0.6667, 0.1658], ["Ga", 0.3333, 1.0, 0.1658], ["Ga", 0.1667, 0.1667, 0.1658], ["Ga", 0.3333, 0.5, 0.1658], ["Ga", 0.5, 0.8333, 0.1658], ["Ga", 0.5, 0.3333, 0.1658], ["Ga", 0.6667, 0.6667, 0.1658], ["Ga", 0.8333, 1.0, 0.1658], ["Ga", 0.6667, 0.1667, 0.1658], ["Ga", 0.8333, 0.5, 0.1658], ["Ga", 0.0, 0.8333, 0.1658], ["Ga", 1.0, 0.3333, 0.1658], ["N", 0.0, 0.5, 0.1794], ["N", 0.1667, 0.8333, 0.1794], ["N", 0.0, 0.0, 0.1794], ["N", 0.1667, 0.3333, 0.1794], ["N", 0.3333, 0.6667, 0.1794], ["N", 0.3333, 0.1667, 0.1794], ["N", 0.5, 0.5, 0.1794], ["N", 0.6667, 0.8333, 0.1794], ["N", 0.5, 0.0, 0.1794], ["N", 0.6667, 0.3333, 0.1794], ["N", 0.8333, 0.6667, 0.1794], ["N", 0.8333, 0.1667, 0.1794], ["Ga", 0.0, 0.5, 0.221], ["Ga", 0.1667, 0.8333, 0.221], ["Ga", 0.0, 0.0, 0.221], ["Ga", 0.1667, 0.3333, 0.221], ["Ga", 0.3333, 0.6667, 0.221], ["Ga", 0.3333, 0.1667, 0.221], ["Ga", 0.5, 0.5, 0.221], ["Ga", 0.6667, 0.8333, 0.221], ["Ga", 0.5, 0.0, 0.221], ["Ga", 0.6667, 0.3333, 0.221], ["Ga", 0.8333, 0.6667, 0.221], ["Ga", 0.8333, 0.1667, 0.221], ["N", 0.1667, 0.6667, 0.2346], ["N", 0.3333, 1.0, 0.2346], ["N", 0.1667, 0.1667, 0.2346], ["N", 0.3333, 0.5, 0.2346], ["N", 0.5, 0.8333, 0.2346], ["N", 0.5, 0.3333, 0.2346], ["N", 0.6667, 0.6667, 0.2346], ["N", 0.8333, 1.0, 0.2346], ["N", 0.6667, 0.1667, 0.2346], ["N", 0.8333, 0.5, 0.2346], ["N", 0.0, 0.8333, 0.2346], ["N", 1.0, 0.3333, 0.2346], ["H", 0.3333, 1.0, 0.2563], ["H", 0.1667, 0.1667, 0.2563], ["H", 0.3333, 0.5, 0.2563], ["H", 0.5, 0.8333, 0.2563], ["H", 0.6667, 0.6667, 0.2563], ["H", 0.6667, 0.1667, 0.2563], ["H", 0.8333, 0.5, 0.2563], ["H", 0.0, 0.8333, 0.2563], ["H", 1.0, 0.3333, 0.2563], ["O", 0.7149, 0.5614, 0.7025], ["Si", 0.9612, 0.0398, 0.7436], ["Y", 0.9399, 0.6995, 0.8228], ["O", 0.5212, 0.9731, 0.6388], ["O", 0.3376, 0.979, 0.7316], ["O", 0.8465, 0.1717, 0.7005], ["O", 0.9643, 0.2411, 0.8213], ["O", 0.039, 0.8306, 0.8654], ["O", 0.9903, 0.9314, 0.8141], ["O", 0.1751, 0.801, 0.633], ["O", 0.8415, 0.8526, 0.6795], ["Y", 0.0668, 0.3606, 0.781], ["O", 0.6063, 0.1961, 0.9052], ["Y", 0.6907, 0.3991, 0.7312], ["O", 0.0979, 0.8044, 0.7874], ["O", 0.9969, 0.4612, 0.9612], ["O", 0.8557, 0.4604, 0.8141], ["O", 0.7511, 0.2864, 0.769], ["O", 0.4507, 0.0828, 0.8588], ["Y", 0.386, 0.2432, 0.8303], ["Si", 0.3013, 0.1162, 0.6653], ["O", 0.0592, 0.134, 0.7174], ["O", 0.3083, 0.1745, 0.9606], ["O", 0.8413, 0.3923, 0.6957], ["Si", 0.8982, 0.7764, 0.8842], ["Y", 0.8917, 0.9913, 0.9184], ["O", 0.5608, 0.8297, 0.682], ["Y", 0.5774, 0.7864, 0.8743], ["O", 0.187, 0.5198, 0.8166], ["Y", 0.7188, 0.086, 0.7485], ["O", 0.5117, 0.4936, 0.9619], ["O", 0.1538, 0.6768, 0.9143], ["O", 0.237, 0.2451, 0.8614], ["Y", 0.8418, 0.547, 0.6656], ["O", 0.9323, 0.8239, 0.9166], ["O", 0.2512, 0.2218, 0.6761], ["Si", 0.1788, 0.8158, 0.667], ["Y", 0.4723, 0.1365, 0.9379], ["O", 0.651, 0.8347, 0.9635], ["O", 0.4725, 0.442, 0.8123], ["O", 0.9855, 0.5009, 0.6356], ["O", 0.3331, 0.6675, 0.7572], ["O", 0.4523, 0.2639, 0.7287], ["O", 0.798, 0.9228, 0.7358], ["Si", 0.4469, 0.1202, 0.7173], ["O", 0.1813, 0.3311, 0.9616], ["O", 0.9696, 0.1207, 0.8791], ["O", 0.7351, 0.6675, 0.8118], ["O", 0.3297, 0.8146, 0.8152], ["Y", 0.165, 0.5413, 0.6588], ["O", 0.8022, 0.1076, 0.9577], ["Si", 0.4579, 0.8269, 0.658], ["O", 0.66, 0.9373, 0.915], ["Y", 0.142, 0.4848, 0.9321], ["Y", 0.2351, 0.8344, 0.8772], ["O", 0.9771, 0.9877, 0.6347], ["O", 0.1149, 0.3836, 0.8888], ["O", 0.8394, 0.1618, 0.6398], ["Y", 0.5416, 0.0184, 0.8203], ["O", 0.1584, 0.1897, 0.9159], ["O", 0.1749, 0.841, 0.9622], ["Si", 0.6029, 0.5534, 0.7944], ["Y", 0.6653, 0.7365, 0.7081], ["Y", 0.3121, 0.8427, 0.7672], ["O", 0.5496, 0.5817, 0.8784], ["O", 0.541, 0.9792, 0.7754], ["O", 0.5809, 0.2415, 0.8118], ["O", 0.305, 0.6925, 0.9572], ["O", 0.0576, 0.6748, 0.681], ["O", 0.9856, 0.3911, 0.7407], ["O", 0.0299, 0.0515, 0.9609], ["O", 0.0564, 0.9864, 0.7595], ["O", 0.379, 0.6869, 0.6363], ["O", 0.6298, 0.3343, 0.9626], ["O", 0.6715, 0.4636, 0.7769], ["Si", 0.1307, 0.2455, 0.8837], ["O", 0.8085, 0.8513, 0.8739], ["Si", 0.3925, 0.5638, 0.7531], ["O", 0.1811, 0.959, 0.6748], ["O", 0.2624, 0.0758, 0.7995], ["Si", 0.636, 0.5046, 0.8836], ["Si", 0.716, 0.3585, 0.7952], ["O", 0.3424, 0.9217, 0.9192], ["Y", 0.8847, 0.0249, 0.8364], ["O", 0.6591, 0.9328, 0.8391], ["Si", 0.8364, 0.8435, 0.646], ["Si", 0.1074, 0.958, 0.79], ["Y", 0.6839, 0.1723, 0.6674], ["Si", 0.6465, 0.486, 0.9506], ["O", 0.3427, 0.1369, 0.6328], ["O", 0.2683, 0.4027, 0.761], ["O", 0.1025, 0.6467, 0.8475], ["Y", 0.9625, 0.3907, 0.8482], ["O", 0.1537, 0.3532, 0.6371], ["O", 0.8424, 0.7036, 0.6343], ["O", 0.6321, 0.4631, 0.9168], ["O", 0.5313, 0.9992, 0.9617], ["O", 0.6864, 0.3423, 0.6404], ["Y", 0.0137, 0.163, 0.6688], ["Si", 0.6002, 0.2154, 0.8718], ["Si", 0.1747, 0.1883, 0.9501], ["O", 0.4404, 0.1329, 0.6819], ["O", 0.7904, 0.6146, 0.962], ["Si", 0.2447, 0.786, 0.9397], ["O", 0.5452, 0.6154, 0.769], ["O", 0.6947, 0.8277, 0.6327], ["Y", 0.2819, 0.3111, 0.7191], ["O", 0.9332, 0.1384, 0.7659], ["O", 0.5784, 0.3551, 0.8665], ["O", 0.7394, 0.2348, 0.8569], ["O", 0.3187, 0.8057, 0.6756], ["O", 0.6114, 0.1612, 0.718], ["Si", 0.6529, 0.9677, 0.9487], ["O", 0.0905, 0.3819, 0.6913], ["Si", 0.9464, 0.3389, 0.709], ["O", 0.3527, 0.7195, 0.8618], ["O", 0.4303, 0.5475, 0.7199], ["O", 0.8041, 0.6081, 0.8754], ["Si", 0.25, 0.6671, 0.8329]]}, "definitions": "The barrier for holes is the channel's valence edge less the insulator's, and that for electrons is the insulator's conduction edge less the channel's. By our own rule, the glass's valence edge passes over one filled level for every 20 anions, which in oxides usually puts it 0.2 to 0.7 eV under the highest, and with nitrogen can put it further. Its conduction edge passes over up to as many empty levels that are spread over fewer than ten atoms.", "run_times": ["r²SCAN and HSE06 on the channel's crystal (4 atoms): 11 s on 16 vCPUs (Intel Xeon).", "melt, quench and vibrations of the glass with PET-MAD, 6 runs (110 atoms): 1,613 to 2,934 s each on 4 vCPUs (AMD EPYC).", "r²SCAN relaxation of the glass in the DFT code, 6 runs (110 atoms): 93 to 789 s each on 16 vCPUs (AMD EPYC, Intel Xeon).", "levels of the glass in the DFT code, once with HSE06 and twice with dielectric-dependent PBE0, 6 runs (110 atoms): 239 to 396 s each on 16 vCPUs (AMD EPYC, Intel Xeon).", "melt and quench of the insulator on the channel with PET-MAD, 10 runs (287 atoms): 650 to 1,681 s each on 16 vCPUs (AMD EPYC, Intel Xeon).", "r²SCAN relaxation of the stack in the DFT code, 10 runs (377 atoms): 355 to 463 s each on 16 vCPUs (AMD EPYC)."]}